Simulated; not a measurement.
{"subject": "SiGe with V on 1.56% of the Ge sites (3.7×10²⁰ cm⁻³)", "series": ["Dopants on 1.56% of the Ge sites of SiGe (3.7×10²⁰ cm⁻³)", "V on Ge in SiGe"], "host": {"name": "SiGe", "space_group": "F-43m", "conventional_vectors_ang": {"a": [5.547, 0.0, 0.0], "b": [0.0, 5.547, 0.0], "c": [0.0, 0.0, 5.547]}, "about": "Its lattice was relaxed beforehand in our DFT code, with r²SCAN. It's an ordered model of an alloy whose real crystals are usually disordered.", "conduction_edge_at": "0.83 of the way from Γ to X", "valence_edge_at": "Γ"}, "cell": {"about": "One neutral dopant in a periodic cell with the undoped lattice, so the dopants form an ordered array, all of them substitutional, with no pairs, clusters or compensating defects. It doesn't show whether so much can be dissolved, or how much of it would be active in a real sample. In particular, one neutral dopant can't form a negative DX centre by taking another's electron.", "formula": "Ge63Si64V", "nearest_dopants_apart_ang": 15.7, "vectors_ang": [[0.0, 11.094, 11.094], [11.094, 0.0, 11.094], [11.094, 11.094, 0.0]]}, "structure": {"method": "r²SCAN in VASP 6.6.1 (our patched build), on a k-mesh of 3×3×3, through Γ, with our own optimiser. PBEsol first relaxed 6 starts with no symmetry in a cell of 64 atoms: the dopant on its site, with its neighbours moved out or in, with a bond broken in either of two ways, and shaken. r²SCAN then relaxed the lowest few there, each with the symmetry that it nearly had, and the best once more with no symmetry and a bond stretched. The lowest, and up to three others that might be lower at this concentration, were then relaxed in this cell. A form with less symmetry is taken only if it's lower by about 0.03 eV. In r²SCAN, a dopant whose valence differs from the replaced atom's began with a moment, and unless one is given lost it, or was lower without it. A hybrid's own relaxation, which wasn't run, might trap a carrier that this leaves free.", "site": "Ge site, beside 4 Si", "point_group": "-43m", "keeps_the_site's_symmetry": true, "dopant's_move_ang": 0.0, "bonds_ang": ["Si 2.432", "Si 2.432", "Si 2.432", "Si 2.432"], "moment_bohr_magnetons": 2.47, "the_replaced_atom's_bonds_ang": ["Si 2.402", "Si 2.402", "Si 2.402", "Si 2.402"], "atoms_near_the_dopant_ang": ["V 0.000 0.000 0.000", "Si 1.404 -1.404 -1.404", "Si -1.404 1.404 -1.404", "Si -1.404 -1.404 1.404", "Si 1.404 1.404 1.404", "Ge 2.778 2.778 0.010", "Ge -2.778 -2.778 0.010", "Ge 2.778 0.010 2.778", "Ge -0.010 -2.778 2.778", "Ge -2.778 0.010 -2.778", "Ge -0.010 2.778 -2.778", "Ge 0.010 2.778 2.778", "Ge -2.778 -0.010 2.778", "Ge -2.778 2.778 -0.010", "Ge 0.010 -2.778 -2.778", "Ge 2.778 -0.010 -2.778", "Ge 2.778 -2.778 -0.010"]}, "lattice_strain": {"method": "r²SCAN in VASP 6.6.1 (our patched build): the doped cell's stress, less the undoped cell's and corrected for the plane waves' cutoff and the forces left on its atoms, over the host's stiffness. This is the strain that would free the cell, to first order, averaged over the dopant's orientations. It includes the free carriers' own effect. The bands below are at the undoped lattice, and the gap's further change is the undoped host's under this strain, in r²SCAN.", "known_error": "Against measured lattices, for 17 dopants in Si, Ge, diamond, GaAs, GaSb and two oxides, the median error in the strain over the dopants' density was 0.25 Å³, or 9%, with every sign right, which passed our check. In those oxides, Nb's in SrTiO₃ was 1% too large, and Sn's in In₂O₃ 37% too small. It has no layered host.", "mean_linear_strain_percent": 0.058, "linear_strain_over_the_dopants'_density_ang3": 1.6, "gap's_further_change_eV": 0.003}, "bands": {"method": "Each method is a self-consistent run in VASP 6.6.1 (our patched build) on the structure above, with a Gaussian smearing of 0.08 eV and no spin–orbit coupling. Our own script unfolds its orbitals by projecting them on the host's Bloch states. A doped cell's band edge is where most of the weight of the host's edge state has gone, so the dopant's own states may lie in the gap beyond it. Where the dopant splits degenerate states, an edge or valley is the mean of those that fold onto one k-point of the cell. Changes are from the same cell with no dopant, and an edge's own shift is against the mean potential at the cores of the host's atoms beyond the dopant's neighbours. A share on an atom is that of the weight within all the atoms' spheres. Carriers count as free where over half of their orbital (or 35%, if that gives a whole number of them) lies on the host's few states nearest the edge, or nearly all on its nearest dozen, and the edge itself holds some. Two filled orbitals that share one such state evenly count as one. The plane waves reach 330 eV, with the PAW files Ge_GW, Si_GW and V_sv. The undoped host's Fermi surface for that many carriers comes from fine k-meshes of its primitive cell, in the same method, at 0 K, and gives the rigid bands' values. The unfolded band's shift and slope at 4 pairs of k-points then give the values with the dopant, and those with the same carriers in a uniform background in its place. Those points lie away from the array's Bragg planes, on HSE06's surface for the nearest of 0.5, 1, 2 or 3 carriers in the cell. An ordered array also slows an orbital just by mixing in the host's states that it folds nearby, as a random alloy wouldn't. So the slope is divided by that which the same mixture of up to 14 of the nearest would have in the rigid bands. The Fermi level and the edges keep the array's repulsion between those states, except among nearly level ones, whose mean is taken. The optical mass is ne²/ε₀ωp², with ωp unscreened, so a measured plasma edge lies lower by about √ε∞. It has no enhancement by phonons. None of these functionals has the carriers' dynamical screening, which narrows a real doped crystal's gap, and only the hybrid has part of their exchange. The array folds host states near the valence edge onto each other, and the dopant's self-consistent potential mixes them. The scattering potential is the root-mean-square matrix element between those that first become nearly level, about 0.26 eV from the edge and 0.49 Å⁻¹ apart, times the cell's volume. Where a second band is nearly level at the same wavevector, the mean includes the element with it too, which may be zero by symmetry. In the Born approximation the rate of scattering between them goes as its square. It isn't a mobility, and says nothing of scattering between other states. It's left out where the dopant mixes them strongly with further levels. Levels are from the doped cell's valence edge, and their ranges are over the k-points that were run. The dopant's own are the states with over a quarter of their weight on it, within the energies that were looked at.", "known_error": "The masses missed our check against measured plasma energies: for 10 pairs of host and dopant, HSE06's median error was 32%, and the meta-GGAs' 19 to 34%. In HSE06, Mo in In₂O₃ got no mass, and counts as a miss. P in Ge was within 1%, Sn in In₂O₃ about 10% too light, C in GaAs 45% too heavy, and Nb in SrTiO₃ 65% too light. Two labs' masses for Al in ZnO themselves differ by a factor of 1.8. The rise of the absorption edge, or of the Fermi level over the valence edge, missed our check: for 10 donors in oxides and GaN, HSE06's was always above the measured one, by a median of 0.24 eV, or 82%, and the meta-GGAs' by 0.23 to 0.29 eV. It had the right order in 39 of the 41 pairs of one lab's samples that differ by over 0.05 eV. The gap's narrowing by carriers missed our check: for Si in β-Ga₂O₃ and Zn in GaAs, HSE06 gave only about 12% of that inferred from measurements, and the meta-GGAs about 5%. In our tests on F in ZnO and Al in Si, a cutoff of 620 eV with finer grids moved the meta-GGAs' change of gap, Fermi level and mass by at most 1%. For Al in 54 atoms of Si, a finer k-mesh moved HSE06's by 3%, 1% and under 1%. The array's shape matters. For 147 dopants in two shapes of cell, scaled to one concentration, r²SCAN's change of gap differed by a median of 0.012 eV (28% of it), and for one in ten by over 0.04 eV, or more than its own size. Between two shapes of cell, for 120 donors and acceptors in r²SCAN, the dopant's effect on the Fermi level differed by a median of 0.006 eV (2% of its depth), and for one in ten by over 0.04 eV (9%). Its effect on the mass differed by under 4% of the mass for nine in ten. ", "r²SCAN, a meta-GGA": {"k_mesh": "5×5×5, through Γ", "spin": "It was started with a moment, and the array's moments are all parallel. An edge's level is the two spins' mean.", "outcome": "Each dopant gives 1 free hole to the host's valence band, or 3.7×10²⁰ cm⁻³.", "moment_bohr_magnetons": {"cell": 2.3, "in_the_dopant's_sphere": 1.91, "in_its_neighbours'": -0.11}, "undoped_gap_eV": 0.774, "gap_change_eV": 0.062, "conduction_edge": {"shift_eV": 0.031, "weight_kept_percent": 90, "on_the_dopant_percent": 6.9, "split_in_the_majority_spin_between": [{"shift_eV": 0.036, "weight_percent": 81}, {"shift_eV": 0.175, "weight_percent": 9}], "minority_spin_over_majority_eV": -0.035}, "valence_edge": {"shift_eV": -0.03, "weight_kept_percent": 93, "on_the_dopant_percent": 6.4, "minority_spin_over_majority_eV": 0.062}, "next_valleys": [{"band": "conduction", "at": "L", "from_the_edge_when_undoped_eV": 0.421, "change_eV": -0.008}], "free_holes": {"with_the_dopant": {"fermi_level_below_the_valence_edge_eV": 0.145, "fermi_level_below_the_conduction_edge_eV": 0.981, "optical_mass_in_electron_masses": 0.372, "unscreened_plasma_energy_eV": 1.16}, "undoped_in_a_uniform_background": {"gap_change_eV": 0.008, "fermi_level_below_the_valence_edge_eV": 0.19, "optical_mass_in_electron_masses": 0.292, "unscreened_plasma_energy_eV": 1.32}, "undoped_with_rigid_bands": {"fermi_level_below_the_valence_edge_eV": 0.19, "optical_mass_in_electron_masses": 0.292, "unscreened_plasma_energy_eV": 1.32, "states_at_the_fermi_level_per_eV_cm3": 3e+21}, "rigid_bands'_change_with_spin_orbit_coupling": {"fermi_level's_depth_eV": 0.053, "optical_mass_percent": 15}}, "band_at_the_fermi_surface": {"slope_over_the_undoped_band's": 0.78, "at_each_pair_of_k_points": [0.76, 0.77, 0.78, 0.8], "with_only_the_seven_nearest_put_down_to_the_array": 0.78, "with_the_array's_own_slowing": 0.76, "weight_kept_percent": 80, "on_the_dopant_percent": 14.0, "mostly_in_its_shell": "d", "on_the_replaced_atom_when_undoped_percent": 0.9}, "scattering_potential_for_holes_eV_ang3": 45.0, "dopant's_own_levels": [{"shell": "d", "lies": "in the valence band", "spin": "majority", "mean_eV": -0.34, "range_eV": [-0.45, -0.18], "filled_percent": 99, "on_the_dopant_percent": 62}, {"shell": "d", "lies": "in the conduction band", "spin": "majority", "mean_eV": 1.24, "range_eV": [1.01, 1.59], "filled_percent": 0, "on_the_dopant_percent": 41}, {"shell": "d", "lies": "in the conduction band", "spin": "minority", "mean_eV": 1.83, "range_eV": [1.41, 2.25], "filled_percent": 0, "on_the_dopant_percent": 32}], "energies_looked_at_eV": [-1.3, 2.4]}, "TASK, a meta-GGA made for band gaps": {"k_mesh": "5×5×5, through Γ", "spin": "It was started with a moment, and the array's moments are all parallel. An edge's level is the two spins' mean.", "outcome": "Each dopant gives 1 free hole to the host's valence band, or 3.7×10²⁰ cm⁻³.", "moment_bohr_magnetons": {"cell": 2.58, "in_the_dopant's_sphere": 2.27, "in_its_neighbours'": -0.2}, "undoped_gap_eV": 1.105, "gap_change_eV": 0.056, "conduction_edge": {"shift_eV": 0.037, "weight_kept_percent": 91, "on_the_dopant_percent": 15.0, "split_in_the_majority_spin_between": [{"shift_eV": -0.009, "weight_percent": 51}, {"shift_eV": 0.14, "weight_percent": 39}], "minority_spin_over_majority_eV": -0.038}, "valence_edge": {"shift_eV": -0.019, "weight_kept_percent": 91, "on_the_dopant_percent": 6.3, "minority_spin_over_majority_eV": 0.114}, "next_valleys": [{"band": "conduction", "at": "L", "from_the_edge_when_undoped_eV": 0.541, "change_eV": 0.002}], "free_holes": {"with_the_dopant": {"fermi_level_below_the_valence_edge_eV": 0.155, "fermi_level_below_the_conduction_edge_eV": 1.316, "optical_mass_in_electron_masses": 0.355, "unscreened_plasma_energy_eV": 1.19}, "undoped_in_a_uniform_background": {"gap_change_eV": 0.009, "fermi_level_below_the_valence_edge_eV": 0.213, "optical_mass_in_electron_masses": 0.267, "unscreened_plasma_energy_eV": 1.37}, "undoped_with_rigid_bands": {"fermi_level_below_the_valence_edge_eV": 0.213, "optical_mass_in_electron_masses": 0.267, "unscreened_plasma_energy_eV": 1.38, "states_at_the_fermi_level_per_eV_cm3": 2.7e+21}}, "band_at_the_fermi_surface": {"slope_over_the_undoped_band's": 0.78, "at_each_pair_of_k_points": [0.77, 0.77, 0.78, 0.8], "with_only_the_seven_nearest_put_down_to_the_array": 0.78, "with_the_array's_own_slowing": 0.75, "weight_kept_percent": 79, "on_the_dopant_percent": 12.0, "mostly_in_its_shell": "d", "on_the_replaced_atom_when_undoped_percent": 1.0}, "dopant's_own_levels": [{"shell": "d", "lies": "in the valence band", "spin": "majority", "mean_eV": -0.43, "range_eV": [-0.68, -0.24], "filled_percent": 100, "on_the_dopant_percent": 61}, {"shell": "d", "lies": "in the conduction band", "spin": "majority", "mean_eV": 1.36, "range_eV": [1.07, 1.6], "filled_percent": 0, "on_the_dopant_percent": 47}], "energies_looked_at_eV": [-1.3, 2.8]}, "LAK, a meta-GGA made for gaps and bonding": {"k_mesh": "5×5×5, through Γ", "spin": "It was started with a moment, and the array's moments are all parallel. An edge's level is the two spins' mean.", "outcome": "Each dopant gives 1 free hole to the host's valence band, or 3.7×10²⁰ cm⁻³.", "moment_bohr_magnetons": {"cell": 2.37, "in_the_dopant's_sphere": 1.93, "in_its_neighbours'": -0.11}, "undoped_gap_eV": 1.111, "gap_change_eV": 0.046, "conduction_edge": {"shift_eV": 0.027, "weight_kept_percent": 90, "on_the_dopant_percent": 8.4, "split_in_the_majority_spin_between": [{"shift_eV": 0.025, "weight_percent": 77}, {"shift_eV": 0.151, "weight_percent": 12}], "minority_spin_over_majority_eV": -0.03}, "valence_edge": {"shift_eV": -0.019, "weight_kept_percent": 93, "on_the_dopant_percent": 6.6, "minority_spin_over_majority_eV": 0.061}, "next_valleys": [{"band": "conduction", "at": "L", "from_the_edge_when_undoped_eV": 0.451, "change_eV": -0.012}], "free_holes": {"with_the_dopant": {"fermi_level_below_the_valence_edge_eV": 0.142, "fermi_level_below_the_conduction_edge_eV": 1.299, "optical_mass_in_electron_masses": 0.394, "unscreened_plasma_energy_eV": 1.13}, "undoped_in_a_uniform_background": {"gap_change_eV": 0.007, "fermi_level_below_the_valence_edge_eV": 0.187, "optical_mass_in_electron_masses": 0.307, "unscreened_plasma_energy_eV": 1.28}, "undoped_with_rigid_bands": {"fermi_level_below_the_valence_edge_eV": 0.187, "optical_mass_in_electron_masses": 0.307, "unscreened_plasma_energy_eV": 1.28, "states_at_the_fermi_level_per_eV_cm3": 3.1e+21}}, "band_at_the_fermi_surface": {"slope_over_the_undoped_band's": 0.8, "at_each_pair_of_k_points": [0.78, 0.78, 0.8, 0.81], "with_only_the_seven_nearest_put_down_to_the_array": 0.79, "with_the_array's_own_slowing": 0.77, "weight_kept_percent": 82, "on_the_dopant_percent": 12.0, "mostly_in_its_shell": "d", "on_the_replaced_atom_when_undoped_percent": 0.9}, "dopant's_own_levels": [{"shell": "d", "lies": "in the valence band", "spin": "majority", "mean_eV": -0.44, "range_eV": [-1.14, -0.22], "filled_percent": 100, "on_the_dopant_percent": 54}, {"shell": "d", "lies": "in the conduction band", "spin": "majority", "mean_eV": 1.5, "range_eV": [1.21, 1.82], "filled_percent": 0, "on_the_dopant_percent": 43}, {"shell": "d", "lies": "in the conduction band", "spin": "minority", "mean_eV": 2.13, "range_eV": [1.73, 2.53], "filled_percent": 0, "on_the_dopant_percent": 31}], "energies_looked_at_eV": [-1.3, 2.8]}, "no_result": {"HSE06": "It wasn't run in this cell."}, "agreement": "The methods agree on the number of free carriers. At the undoped lattice the gap widens in r²SCAN, TASK and LAK. Against the rigid bands', the optical mass rises in r²SCAN, TASK and LAK."}, "run_times": ["PBEsol relaxation of a doped cell in VASP, 6 runs (64 atoms): 528 to 963 s each on 8 vCPUs (AMD EPYC, Intel Xeon).", "r²SCAN relaxation of a doped cell in VASP, 3 runs (64 atoms): 512 to 2,390 s each on 16 vCPUs (AMD EPYC, Intel Xeon).", "r²SCAN relaxation of a doped cell in VASP, 2 runs (64 to 128 atoms): 1,392 to 1,410 s each on 32 vCPUs (AMD EPYC, Intel Xeon).", "r²SCAN stress of the doped cell in VASP (128 atoms): 3,514 s on 32 vCPUs (Intel Xeon).", "r²SCAN stress of the undoped cell in VASP (128 atoms): 1,662 s on 32 vCPUs (AMD EPYC).", "r²SCAN bands of the doped cell in VASP (128 atoms): 3,598 s on 32 vCPUs (Intel Xeon).", "r²SCAN bands of the undoped cell in VASP (128 atoms): 986 s on 32 vCPUs (AMD EPYC).", "r²SCAN bands of the undoped cell with carriers in a uniform background in VASP (128 atoms): 1,625 s on 32 vCPUs (AMD EPYC).", "TASK bands of the doped cell in VASP (128 atoms): 2,622 s on 32 vCPUs (AMD EPYC).", "TASK bands of the undoped cell in VASP (128 atoms): 1,532 s on 32 vCPUs (AMD EPYC).", "TASK bands of the undoped cell with carriers in a uniform background in VASP (128 atoms): 2,264 s on 32 vCPUs (AMD EPYC).", "LAK bands of the doped cell in VASP (128 atoms): 2,819 s on 32 vCPUs (AMD EPYC).", "LAK bands of the undoped cell in VASP (128 atoms): 1,574 s on 32 vCPUs (AMD EPYC).", "LAK bands of the undoped cell with carriers in a uniform background in VASP (128 atoms): 1,281 s on 32 vCPUs (AMD EPYC)."]}